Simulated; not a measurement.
{"formula": "Zr4GeP", "space_group": "P4/mcc", "property": "surface energy and work function", "of": {"face": "(1 0 0)", "termination": "half a plane of P, with Zr at 1.00 Å beneath it as cut"}, "method": {"name": "r²SCAN on a slab", "program": "dft", "known_error": "In our r²SCAN tests, work functions were 0.2 eV too low on average and up to 0.7 (37 faces of 16 crystals), and five elements' mean surface energies within 21% of measurement; compounds' are untested."}, "notes": ["The surface stress is rough: in our test on one face of a metal, it went from 0.8 to 1.9 N/m with the mesh and the thickness.", "The cut leaves half of one plane on each side, and a face that ends in a whole plane can have very different values.", "The cut breaks 28.3 Zr–Zr (2.94 to 3.41 Å), 22.7 Zr–P (2.77 Å) and 5.7 P–P (2.70 Å) bonds per nm², for the two new faces together.", "The slab is bare and stoichiometric. A learned potential (PET-OMat) chose its cut and starting positions, from which r²SCAN relaxed it. A reconstruction may have been missed, and no other thickness was tried."], "structure": {"cell": {"a": 6.541, "c": 5.394}, "sites": [["Zr", "8m", 0.1644, 0.3465, 0], ["Ge", "2a", 0, 0, 0.25], ["P", "2c", 0.5, 0.5, 0.25]], "relaxed_in": "r²SCAN", "starting_structure": "a calculated one from the Alexandria database", "slab": {"atoms": 24, "thickness_A": 13.1, "surface_cell": {"a": 5.39, "b": 6.54, "gamma": 90.0}}}, "values": {"surface_energy_J_per_m2": 2.13, "work_function_eV": 3.85, "tensile_surface_stress_averaged_over_directions_N_per_m": 1.0, "outer_atoms_move_out_from_slab_middle_A": {"P": -0.25}}, "ground_state": {"method": "r²SCAN", "program": "dft", "energy_above_hull_meV_per_atom": 16, "magnetic_order": "none"}, "notes_on_the_results": {"notes": ["Another cut of this face gives 2.44 J/m², as the mean of its two sides."]}, "run_times": {"this_property": ["The learned potential PET-OMat, first guess at the structure, which DFT may not use (12 atoms): 9 s on 4 vCPUs (Intel Xeon).", "The learned potential PET-OMat, screening and relaxations of candidate slabs, 3 runs (at most 112 atoms): from 41 s (1 face) to 3.4 min (13 faces) on 16 vCPUs (AMD EPYC), summing to 4.9 min.", "r²SCAN relaxation in a fixed cell, 5 runs (cell with vacuum): from 23 s (24 atoms, 36 k-points, 5 steps) to 2.1 min (60 atoms, 16 k-points, 6 steps) on 16 vCPUs, summing to 4.7 min.", "r²SCAN single point, 9 runs: from 14 s (12 atoms, 1,053 k-points) to 76 s (60 atoms, 36 k-points, cell with vacuum) on 16 vCPUs, summing to 6.2 min.", "Together these used 4.2 vCPU-hours.", "These runs were for 5 cuts of its faces together."]}}